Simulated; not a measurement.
{"formula": "SnGe2Si", "space_group": "I-42d", "property": "vacancy", "of": {"defect": "Sn vacancy", "ends_as": "Si on Sn's site beside a vacancy of Si", "charge": 0}, "method": {"name": "r²SCAN supercell, relaxed in a fixed cell", "program": "dft", "known_error": "In 25 pure metals the vacancy's energy was 0.3 eV from the measured one on average and up to 1.1 eV off, and five vacancies other than O's in compounds with a gap were 0.2 to 1.1 eV too low; no alloy or metallic compound was checked, and of magnetic compounds only two oxides, whose O vacancies were 0.3 and 0.9 eV too high."}, "notes": ["It is in a supercell of 64 atoms that repeats every 11.7 Å.", "This functional tends to spread holes that may really be localised, with a distortion and a deep level, and no starting structure was made to localise a single one.", "Only the neutral defect was calculated, though in a crystal with a gap a charged one may cost less.", "The values leave out spin–orbit coupling."], "caution": "Some of these results are doubtful; see the notes after them.", "structure": {"cell": {"a": 5.837, "c": 11.575}, "sites": [["Sn", "4a", 0, 0, 0], ["Ge", "8d", 0.2837, 0.25, 0.125], ["Si", "4b", 0, 0, 0.5]], "relaxed_in": "r²SCAN", "starting_structure": "a calculated one from the Alexandria database"}, "values": {"formation_energy_with_its_atom_put_in_its_element_eV": 2.85, "the_same_with_no_atom_moved_eV": 3.58, "element_as": "grey Sn (space group Fd-3m)", "change_of_net_moment_muB": 0.0}, "ground_state": {"method": "r²SCAN", "program": "dft", "energy_above_hull_meV_per_atom": 38, "magnetic_order": "none"}, "notes_on_the_results": {"notes": ["Relaxing moves the nearest atoms: 4 Ge by 0.18 Å inwards on average. One Si atom moves into the empty site and leaves its own, so the defect is an antisite beside a vacancy of Si. The distances that shorten by 0.4 Å or more, to under 3.6 Å, are 1 Ge–Si from 4.87 to 2.45 Å, 1 Ge–Si from 5.01 to 2.46 Å, 1 Ge–Si from 6.38 to 2.46 Å, 2 Ge–Ge from 3.86 to 3.15 Å and 1 Ge–Ge from 3.98 to 3.57 Å.", "The crystal's gap in r²SCAN is 0.67 eV, and the vacancy leaves 4.0 holes in the valence band or near it. Electrons or holes crowd the band of so small a cell, and an estimate of that, 0.03 eV, has been taken off the energy.", "The final run's finer k-points raised the vacancy's energy by 0.13 eV, which is included. A learned potential (PET-OMat) gave DFT its first guess, and found no other low minimum by pushing the atoms around this vacancy. The potential also relaxed nearby atoms of other elements into the empty site. Only its lowest result was a further starting structure for DFT, with one Si moved in from 4.1 Å away. That led to the lowest form. A form with the site still empty could persist behind a barrier, which wasn't calculated. Such a search can miss a still lower form. Also relaxed: the same site from its first guess, 0.27 eV higher (its largest move is Ge's 0.38 Å).", "The crystal lies above a mixture that has elemental Sn, so Sn's chemical potential in it may be above the element's, which would raise the energy by as much.", "The remaining notes are on the crystal's structure and ground state.", "At its size, the gap in r²SCAN is typically 20 to 40% too narrow, by our tests, and can be under half the real one."]}, "run_times": {"this_property": ["The learned potential PET-OMat, relaxations of a supercell with a vacancy (63 atoms, 1 defect position): 22 s on 16 vCPUs (AMD EPYC).", "r²SCAN relaxation in a fixed cell, 2 runs (63 atoms, 9 k-points, 5 steps): 24 to 42 s each on 16 vCPUs.", "r²SCAN single point, 6 runs (63 atoms): from 39 s to 63 s (both of those: 9 k-points, spin-polarised) on 16 vCPUs (Intel Xeon), summing to 5.0 min.", "r²SCAN single point, 2 runs (8 atoms): 10 s (72 k-points) and 12 s (256 k-points) on 4 vCPUs.", "r²SCAN relaxation in a fixed cell, 2 runs (9 k-points): 2.4 min (64 atoms, 5 steps) and 6.1 min (63 atoms, 6 steps) on 16 vCPUs (Intel Xeon).", "r²SCAN single point, 3 runs (63 atoms): from 96 s (32 k-points) to 4.7 min (9 k-points, spin-polarised) on 16 vCPUs (Intel Xeon), summing to 11 min.", "r²SCAN single point, 2 runs (63 atoms, 9 k-points, spin-polarised): 5.6 to 5.7 min each on 4 vCPUs (Intel Xeon).", "Together these used 7.7 vCPU-hours.", "Its runs, timed or not, include those on the perfect crystal, but not any shared ones behind its element's energy.", "Besides those, the learned potential PET-OMat, relaxations with an atom of another element moved into the empty site: 5 min on 16 vCPUs (AMD EPYC), for 64 vacancies at once."]}}